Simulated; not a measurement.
{"formula": "Ca2Zn3Ge", "space_group": "Fmmm", "property": "plasma frequency and Fermi velocity", "method": {"name": "r²SCAN", "program": "The DFT code and BoltzTraP2 26.3.1", "known_error": "In our tests on 28 metals, its plasma frequencies missed the measured ones by 13% in the median and were mostly too high, most of all in the magnets Fe and FeSn, at 1.7 and 2.6 times the measured."}, "notes": ["BoltzTraP2 interpolated the bands from 1045 irreducible k-points. The sums over the Fermi surface are at 300 K, without spin–orbit coupling. The plasma frequency is Drude's, unscreened. All electrons are taken to have one mean free path λ, which isn't calculated. Correlations that make electrons heavier are left out."], "values": {"plasma_frequency_eV": 3.25, "rms_fermi_velocity_1e5_m_per_s": 4.46, "resistivity_times_mean_free_path_1e-16_ohm_m2": 22.7, "lowest_plasma_frequency_eV": 2.94, "highest_plasma_frequency_eV": 3.44, "resistivity_times_mean_free_path_along_best_axis_1e-16_ohm_m2": 19.0, "resistivity_times_mean_free_path_along_worst_axis_1e-16_ohm_m2": 26.7}, "structure": {"cell": {"a": 7.388, "b": 8.883, "c": 15.312}, "sites": [["Ca", "8f", 0.25, 0.25, 0.25], ["Ca", "8g", 0.2454, 0, 0], ["Zn", "8i", 0, 0, 0.1669], ["Zn", "16m", 0, 0.2487, 0.4172], ["Ge", "8i", 0, 0, 0.3353]], "relaxed_in": "r²SCAN", "starting_structure": "a calculated one from the Alexandria database"}, "ground_state": {"method": "r²SCAN", "program": "dft", "energy_above_hull_meV_per_atom": 32, "magnetic_order": "none"}, "notes_on_the_results": {"notes": ["The plasma frequency is 3.44 eV along a, 3.36 along b and 2.94 along c, with a root mean square of 3.25. On their own k-mesh, these sums have 0.43 states per eV and atom at the Fermi level.", "The resistivity times λ is 19.0 × 10⁻¹⁶ Ω m² along a, 23.8 along b and 26.7 along c, with a harmonic mean of 22.7.", "The remaining notes are on the crystal's structure and ground state.", "Another structure of this formula, one from OQMD in space group Pmc2_1, lies 17 meV per atom below the crystal."]}, "run_times": {"this_property": ["r²SCAN single point with band energies, 7 runs (12 atoms, 189 k-points): from 8 s (bands at 60 k-points) to 66 s (bands at 389 k-points) on 16 vCPUs, summing to 3.4 min.", "BoltzTraP2, band interpolation and Boltzmann transport, 4 runs (12 atoms, 5 bands): from 4 s (60 irreducible k-points) to 11 s (1,045 irreducible k-points) on 4 vCPUs (AMD EPYC), summing to 24 s.", "Together these used 55 vCPU-minutes."]}}